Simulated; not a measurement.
{"formula": "W6Mo2Cr", "space_group": "Fmmm", "property": "plasma frequency and Fermi velocity", "method": {"name": "r²SCAN", "program": "The DFT code and BoltzTraP2 26.3.1", "known_error": "In our tests on 28 metals, its plasma frequencies missed the measured ones by 13% in the median and were mostly too high, most of all in the magnets Fe and FeSn, at 1.7 and 2.6 times the measured."}, "notes": ["BoltzTraP2 interpolated the bands from 1781 irreducible k-points. The sums over the Fermi surface are at 300 K, without spin–orbit coupling. The plasma frequency is Drude's, unscreened. All electrons are taken to have one mean free path λ, which isn't calculated. Correlations that make electrons heavier are left out.", "The remaining notes are on the crystal's structure and ground state.", "r²SCAN puts the magnetic metals Cr, Fe and Co too low in energy beside many of their compounds, so one that has been made can seem unstable, most of all where that element is among its competing phases."], "values": {"plasma_frequency_eV": 6.86, "rms_fermi_velocity_1e5_m_per_s": 7.92, "resistivity_times_mean_free_path_1e-16_ohm_m2": 8.78, "lowest_plasma_frequency_eV": 6.49, "highest_plasma_frequency_eV": 7.14, "resistivity_times_mean_free_path_along_best_axis_1e-16_ohm_m2": 7.8, "resistivity_times_mean_free_path_along_worst_axis_1e-16_ohm_m2": 10.1}, "structure": {"cell": {"a": 4.434, "b": 9.406, "c": 13.298}, "sites": [["W", "8h", 0, 0.3354, 0], ["W", "16m", 0, 0.1654, 0.1648], ["Mo", "8i", 0, 0, 0.3344], ["Cr", "4a", 0, 0, 0]], "relaxed_in": "r²SCAN", "starting_structure": "a calculated one from the Alexandria database"}, "ground_state": {"method": "r²SCAN", "program": "dft", "energy_above_hull_meV_per_atom": 71, "magnetic_order": "none"}, "notes_on_the_results": {"notes": ["The plasma frequency is 7.14 eV along b, 6.93 along a and 6.49 along c, with a root mean square of 6.86. On their own k-mesh, these sums have 0.44 states per eV and atom at the Fermi level.", "The resistivity times λ is 7.80 × 10⁻¹⁶ Ω m² along b, 8.75 along a and 10.1 along c, with a harmonic mean of 8.78."]}, "run_times": {"this_property": ["r²SCAN single point with band energies (9 atoms, 324 k-points, bands at 121 k-points): 27 s on 4 vCPUs (AMD EPYC).", "r²SCAN single point with band energies, 7 runs (9 atoms, 324 k-points): from 13 s (bands at 259 k-points) to 21 s (bands at 890 k-points) on 16 vCPUs (AMD EPYC), summing to 2.0 min.", "BoltzTraP2, band interpolation and Boltzmann transport, 4 runs (9 atoms, 12 bands): from 13 s (121 irreducible k-points) to 33 s (1,781 irreducible k-points) on 4 vCPUs (AMD EPYC), summing to 77 s.", "Together these used 38 vCPU-minutes."]}}